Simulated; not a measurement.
{"formula": "PdSe2", "space_group": "Pbca", "property": "the gap in a hybrid whose share of exact exchange follows the crystal's screening", "method": {"name": "a dielectric-dependent hybrid, starting from the crystal as relaxed in r²SCAN", "program": "dft", "run_in": "DD-r²SCANH with spin–orbit coupling", "in_general": "DD-r²SCANH is r²SCAN with a share 1/ε∞ of exact exchange at every range. Elements beyond Ni bring spin–orbit coupling, except beside some lanthanides. Zero-point motion, narrowing wide gaps by up to 1 eV, is omitted. Allowing for both, over 39 solids (Riemelmoser et al., 2026, Nat. Commun. 17, 8323) its mean error was 0.1 eV for gaps under 4.5 eV and 0.4 above. HSE06 rivals it only below 2 eV. The DFT code gives the permittivity and the levels, and our own scripts find the band edges among them.", "caveats": ["This hybrid has no fitted number, but its authors chose r²SCAN as its base by agreement with measured band gaps, and this crystal may have been among those compared."]}, "notes": ["The DFT code calculated the crystal as relaxed in r²SCAN, with no atom moved, in the dielectric-dependent hybrid DD-r²SCANH, which here is r²SCAN with 7.7% exact exchange at every range."], "caution": "Some of these results are doubtful; see the notes after them.", "values": {"band_gap_by_DD-r²SCANH_in_eV": 0.77, "excess_of_the_least_direct_gap_over_the_band_gap_by_DD-r²SCANH_in_eV": 0.57, "electronic_permittivity_by_r²SCAN": 12.91}, "structure": {"cell": {"a": 5.763, "b": 5.905, "c": 8.142}, "sites": [["Pd", "4a", 0, 0, 0], ["Se", "8c", 0.1113, 0.119, 0.4111]], "relaxed_in": "r²SCAN", "starting_structure": "a measured one from the Crystallography Open Database"}, "notes_on_the_results": {"notes": ["That share is the inverse of the electronic permittivity, which by perturbation theory in r²SCAN is 12.9, the mean of the principal values 7.2, 15.8 and 15.8. One share is a rough description of screening that differs so much by direction.", "Band gap in DD-r²SCANH, with spin–orbit coupling: 0.77 eV, indirect, from Γ to a point near k = (0.35, 0.44, 0). The least direct gap is 1.34 eV, at a point near k = (0.29, 0, 0). Without the coupling the band gap is the same. The change that the coupling makes was found on a coarser k-mesh. Here k is in the reciprocal axes of the conventional cell."]}, "run_times": {"this_calculation": ["r²SCAN DFPT permittivity and Born charges with their ground state (12 atoms, 90 k-points, 800-point k-mesh for the field's response in a reduced basis): 3.4 min on 16 vCPUs (AMD EPYC).", "r²SCAN-based global hybrid single point, 4 runs (12 atoms): from 21 s (3×3×3 k-mesh) to 63 s (64 k-points) on 16 vCPUs (AMD EPYC), summing to 2.7 min.", "r²SCAN-based global hybrid single point with band energies, 2 runs (12 atoms): 90 s (3×3×3 k-mesh, bands at 7 k-points) and 2.3 min (64 k-points, bands at 5 k-points) on 16 vCPUs.", "r²SCAN+SOC single point with band energies (12 atoms, 54 k-points, with a search for the band edges over many further k-points): 6.4 min on 16 vCPUs (AMD EPYC).", "r²SCAN-based global hybrid+SOC single point (12 atoms, 3×3×3 k-mesh): 3.2 min on 16 vCPUs (AMD EPYC).", "r²SCAN-based global hybrid+SOC single point with band energies (12 atoms, 3×3×3 k-mesh, bands at 3 k-points): 4.0 min on 16 vCPUs (AMD EPYC).", "Together these used 6.3 vCPU-hours."]}}